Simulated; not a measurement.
{"formula": "MgIn2O4", "space_group": "P4_122", "property": "lattice thermal conductivity", "of": {"temperature_K": 300}, "method": {"name": "the phonons' Boltzmann equation with three-phonon, four-phonon and isotope scattering, and wave-like tunnelling between branches, on forces from r²SCAN", "program": "The DFT code, phono3py 4.13 and FourPhonon 1.3, with our own scripts for the force constants", "known_error": "In our test of r²SCAN near 300 K on 44 crystals that are bonded in three dimensions, it lay typically 13% above single crystals' measured values and 50% above polycrystals', and one in ten was off by a factor of 2."}, "notes": ["The crystal is taken as perfectly ordered, and any mixing of its elements on one kind of site, as in a solid solution, would usually lower the conductivity, and greatly if their masses differ widely.", "The conductivity is a mean over directions, for the perfect lattice as it is at 0 K, whether or not that survives to this temperature.", "The force constants were fitted to the forces in 50 randomly displaced supercells, with Born charges found by perturbation theory with r²SCAN.", "The strongest bonds set the cubic forces' share, which says little of a loosely held atom.", "The carriers' medians are weighted by the heat that each mode carries, and that of the free path needn't be the product of the other two. These medians follow whichever modes still carry the heat, so more scattering can raise them.", "Branches are counted from the lowest at each wavevector.", "The phonons' mesh has 245 wavevectors, and a listed mode's share of the heat is that of all its equivalent wavevectors together. The modes nearest Γ also stand for the longer waves that the mesh misses, so their shares, and those of the lowest frequencies, depend on the mesh.", "Tunnelling between branches is in the conductivity, and is left out of the shares of the heat and of the medians.", "The grains' walls are taken to scatter every phonon. The values by axis within one grain have the bulk crystal's tunnelling.", "An element's sites are numbered in the order in which the structure lists them.", "Wavevectors q are in the reciprocal axes of the conventional cell.", "The remaining notes are on the crystal's structure and ground state.", "The gap of an oxide of Zn, Cd, In or tetravalent Sn in r²SCAN is often half the real one."], "values": {"conductivity_W_per_m_K": 15, "conductivity_by_axis_W_per_m_K": {"a": 14, "b": 14, "c": 16}, "isotopically_pure_conductivity_W_per_m_K": 15, "conductivity_in_100_nm_grains_W_per_m_K": 5.5, "conductivity_by_axis_within_one_100_nm_grain_W_per_m_K": {"a": 5.4, "b": 5.4, "c": 5.8}, "frequency_below_which_heat_is_carried_in_100_nm_grains_cm-1": {"50%": 72, "90%": 160}, "percent_of_heat_by_the_lowest_three_branches_in_100_nm_grains": 66, "lattice_thermal_diffusivity_mm2_per_s": 5.7, "isochoric_heat_capacity_MJ_per_m3_K": 2.58, "heat_carriers": {"median_free_path_nm": 240, "median_speed_km_per_s": 3.3, "median_lifetime_ps": 50, "percent_of_heat_capacity_that_carries_half_the_heat": 0.35}, "frequency_below_which_heat_is_carried_cm-1": {"50%": 51, "90%": 96}, "percent_of_heat_by_frequency_cm-1": {"0 to 40": 32, "40 to 60": 31, "60 to 80": 20, "80 to 100": 8, "100 to 120": 3, "120 to 140": 1, "140 to 160": 2, "over 160": 4}, "percent_of_heat_by_branch": {"1": 24, "2": 38, "3": 24, "4": 3, "5": 3, "6": 0, "7 to 84": 9}, "modes_that_carry_the_most_heat": [{"branch": 3, "at": "q = (1/7, 0, 0)", "equivalent_wavevectors": 4, "frequency_cm-1": 48, "speed_km_per_s": 6.2, "lifetime_ps": 89, "percent_of_heat": 8.3}, {"branch": 2, "at": "q = (1/7, 0, 0)", "equivalent_wavevectors": 4, "frequency_cm-1": 28, "speed_km_per_s": 3.6, "lifetime_ps": 260, "percent_of_heat": 8.3}, {"branch": 3, "at": "q = (1/7, 0, 1/5)", "equivalent_wavevectors": 8, "frequency_cm-1": 69, "speed_km_per_s": 6.0, "lifetime_ps": 44, "percent_of_heat": 6.5}, {"branch": 1, "at": "q = (0, 0, 1/5)", "equivalent_wavevectors": 2, "frequency_cm-1": 26, "speed_km_per_s": 3.7, "lifetime_ps": 290, "percent_of_heat": 4.7}, {"branch": 2, "at": "q = (1/7, 1/7, 1/5)", "equivalent_wavevectors": 8, "frequency_cm-1": 47, "speed_km_per_s": 3.4, "lifetime_ps": 110, "percent_of_heat": 4.6}, {"branch": 2, "at": "q = (0, 0, 1/5)", "equivalent_wavevectors": 2, "frequency_cm-1": 29, "speed_km_per_s": 3.5, "lifetime_ps": 250, "percent_of_heat": 3.7}, {"branch": 2, "at": "q = (1/7, 1/7, 0)", "equivalent_wavevectors": 4, "frequency_cm-1": 39, "speed_km_per_s": 3.4, "lifetime_ps": 140, "percent_of_heat": 3.4}, {"branch": 2, "at": "q = (1/7, 0, 1/5)", "equivalent_wavevectors": 8, "frequency_cm-1": 32, "speed_km_per_s": 3.1, "lifetime_ps": 81, "percent_of_heat": 3.2}], "heat_capacity_weighted_anharmonic_linewidth_percent_of_frequency": 1.2, "cubic_forces_at_classical_thermal_displacements_percent_of_harmonic": 17, "four_phonon_percent_of_heat_carrying_phonons_scattering": 3, "tunnelling_percent_of_conductivity": 2}, "structure": {"cell": {"a": 6.278, "c": 8.883}, "sites": [["Mg", "4a", 0, 0.2371, 0], ["In", "4b", 0.5, 0.2374, 0], ["In", "4c", 0.2485, 0.2485, 0.375], ["O", "8d", 0.0137, 0.2434, 0.7644], ["O", "8d", 0.2447, 0.4752, 0.9946]], "relaxed_in": "r²SCAN", "starting_structure": "a calculated one from the Open Quantum Materials Database"}, "ground_state": {"method": "r²SCAN", "program": "dft", "energy_above_hull_meV_per_atom": 27, "magnetic_order": "none"}, "notes_on_the_results": {"notes": ["The conductivity would be 3% higher without four-phonon scattering, and unchanged in the relaxation-time approximation.", "Our own correction for the longest sound waves, which phono3py's mesh samples poorly, gives 21% of the conductivity.", "Tunnelling isn't calculated again for the mean values without four-phonon scattering, with one isotope of each element and in grains, but is held at 0.34 W/(m K).", "By the fitted force constants, the lowest optical mode at Γ is 87 cm⁻¹, moving the atoms mostly perpendicular to c, with 92% of its kinetic energy on In (54% on In1 and 37% on In2); and the lowest mode of the waves that double the cell, at X, is 61 cm⁻¹, moving the atoms mostly perpendicular to c, with 83% of its kinetic energy on In (42% on In1 and 40% on In2) and 15% on O.", "A separate calculation of its harmonic spectrum, by frozen waves, found no imaginary mode at its own wavevectors."]}, "run_times": {"this_property": ["Drawing of randomly displaced supercells: 3 s on 4 vCPUs (AMD EPYC).", "r²SCAN single point, 54 runs: from 10 s (112 atoms, 2 k-points) to 35 s (140 atoms, 4 k-points) on 16 vCPUs, summing to 18 min.", "r²SCAN DFPT permittivity and Born charges with their ground state (28 atoms, 75 k-points, further k-points of its own for the field's response): 70 s on 16 vCPUs (AMD EPYC).", "phono3py and FourPhonon, phonon Boltzmann transport with three-phonon scattering and randomly sampled four-phonon processes, after a fit of force constants to given forces (28 atoms, 245 three-phonon q-points): 4.8 min on 16 vCPUs (AMD EPYC).", "Together these used 6.5 vCPU-hours."]}}